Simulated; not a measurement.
{"series": "Mg in place of Si at the grain boundaries of NiSi (MnP type)", "what_changes": "the boundary", "about": "These values are gathered from the members' own records, and the series may have further members that aren't given here. A pair of members is compared in the methods that have both. The methods disagree on it if two put it in opposite orders, each by more than any stated margin, and it's otherwise too close to tell if one is within that margin. Signs are counted likewise. A percentage is null where the mean size is within the margin. Agreement between methods doesn't show that they're right.", "quantities": [{"quantity": "segregation energy, in eV: the guest's lowest form at the boundary less its lowest in the bulk, so negative where it's bound", "methods_and_checks": ["r²SCAN relaxations, from a learned potential's search, with the other methods as single points on those structures, scaled to their own lattices. They're at 0 K, with one guest in a small periodic cell. A guest is kept to its named sort of site, in the bulk too, though it may prefer another. In our tests on 6 cases in conducting compounds, twice the area moved the lowest segregation energy by 0.03 eV on average (3% of the mean size, and at most 0.05 eV), and the change in the work of separation by 0.02 eV on average (2% of the mean size, and at most 0.03 eV). Harder searches on other potentials found a form over 0.05 eV lower, in the bulk or at the boundary, in 1 of 20 random cases, and on the faces in 1 of 20. The wider cells were of NiAl, RuAl and TiN, the searches were in those, ZrN and TaN, and neither had a silicide or an antisite. Too few measurements could be compared to pass or fail our segregation energies in conducting compounds. Against the only one, a loosely measured free energy in NiAl, r²SCAN bound the guest too strongly, by 438% of the measured size."], "members": [{"member": "(011) twin boundary", "r²SCAN": 0.09, "PBEsol": 0.1, "RPBE": 0.08}, {"member": "(110) twin boundary", "r²SCAN": -0.41, "PBEsol": -0.38, "RPBE": -0.38}], "agreement": {"margin": 0.05, "all methods": {"on_each_member's_sign": {"agree": 2, "disagree": 0}, "on_each_pair's_order": {"agree": 1, "disagree": 0}}, "PBEsol against r²SCAN": {"on_each_member's_sign": {"agree": 2, "disagree": 0}, "on_each_pair's_order": {"agree": 1, "disagree": 0}, "mean_difference": 0.02, "mean_absolute_difference_as_percent_of_the_mean_size": 8.0, "mean_absolute_difference_in_changes_between_members_as_percent_of_their_mean_size": 4.0}, "RPBE against r²SCAN": {"on_each_member's_sign": {"agree": 2, "disagree": 0}, "on_each_pair's_order": {"agree": 1, "disagree": 0}, "mean_difference": 0.01, "mean_absolute_difference_as_percent_of_the_mean_size": 8.0, "mean_absolute_difference_in_changes_between_members_as_percent_of_their_mean_size": 8.0}}}, {"quantity": "change in the ideal work of separation, in eV for each guest, when the boundary is parted into two free faces, with the guest in its lowest form on or just under either face", "methods_and_checks": ["r²SCAN relaxations, from a learned potential's search, with the other methods as single points on those structures, scaled to their own lattices. They're at 0 K, with one guest in a small periodic cell. A guest is kept to its named sort of site, in the bulk too, though it may prefer another. In our tests on 6 cases in conducting compounds, twice the area moved the lowest segregation energy by 0.03 eV on average (3% of the mean size, and at most 0.05 eV), and the change in the work of separation by 0.02 eV on average (2% of the mean size, and at most 0.03 eV). Harder searches on other potentials found a form over 0.05 eV lower, in the bulk or at the boundary, in 1 of 20 random cases, and on the faces in 1 of 20. The wider cells were of NiAl, RuAl and TiN, the searches were in those, ZrN and TaN, and neither had a silicide or an antisite. Too few measurements could be compared to pass or fail our changes to cohesion in conducting compounds. r²SCAN had the right sign for 0 of 2 guests that mechanical tests find to strengthen NiAl's boundaries, or for 2 of 2 with the guest left where the cut finds it. No other compound was checked."], "members": [{"member": "(011) twin boundary", "r²SCAN": -0.89, "PBEsol": -0.99, "RPBE": -0.73}, {"member": "(110) twin boundary", "note": "A form that counts on the faces moves three or more of the host's atoms by over 0.6 Å in this narrow cell, so its energy may depend on the coverage. So its faces are metastable, and the value of a guest that disturbs them is unsure by up to about 0.3 eV.", "r²SCAN": -0.49, "PBEsol": -0.64, "RPBE": -0.37}], "agreement": {"margin": 0.05, "all methods": {"on_each_member's_sign": {"agree": 2, "disagree": 0}, "on_each_pair's_order": {"agree": 1, "disagree": 0}}, "PBEsol against r²SCAN": {"on_each_member's_sign": {"agree": 2, "disagree": 0}, "on_each_pair's_order": {"agree": 1, "disagree": 0}, "mean_difference": -0.125, "mean_absolute_difference_as_percent_of_the_mean_size": 18.1, "mean_absolute_difference_in_changes_between_members_as_percent_of_their_mean_size": 12.5}, "RPBE against r²SCAN": {"on_each_member's_sign": {"agree": 2, "disagree": 0}, "on_each_pair's_order": {"agree": 1, "disagree": 0}, "mean_difference": 0.14, "mean_absolute_difference_as_percent_of_the_mean_size": 20.3, "mean_absolute_difference_in_changes_between_members_as_percent_of_their_mean_size": 10.0}}}]}